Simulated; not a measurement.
{"formula": "Na5Hf2F13", "space_group": "C2/m", "property": "point defect", "of": {"defect": "interstitial F"}, "method": {"name": "HSE06 supercell at one k-point, with the atoms held where r²SCAN left them after a search in PBEsol, and corrected for its size", "program": "VASP 6.6.1, with our DFT code for the band gap and the permittivities, and pydefect 0.10.1 for the correction", "known_error": "This sort of defect wasn't checked systematically, but donors' levels deeper than 0.1 eV were 0.3 eV from measured ones on average, and anion vacancies' 0.5 eV; it binds localised holes less deeply than our study in r²SCAN, by up to 2 eV in the widest gaps."}, "notes": ["Charges from +1 to −1 were calculated, in a supercell of 60 atoms whose images lie 9.9 Å apart. There, at one mean-value k-point, away from Γ, VASP relaxed eleven defect structures with PBEsol, and then, with r²SCAN, the best at each charge that the defect held. A relaxation stops, often at its first step in the second functional, once it is predicted to gain under 4 meV more in the first or 8 meV in the second, and that gain is counted. One that runs out of steps may have up to 50 meV left. The size correction (after Kumagai and Oba) uses a static permittivity of 5.8 to 6.8 by axis.", "VASP then ran HSE06 on three of the defect's structures and on the perfect cell, with the atoms held. Those are the states that were stable in r²SCAN or might become so, and the hybrid hasn't tested any other charge. The valence-band top is the perfect cell's highest level, moved by r²SCAN's step from its k-point to the true top, and the gap of 9.0 eV is HSE06's by our DFT code. These values leave out spin–orbit coupling, which hardly changes the ground state's gap.", "Each charge's spin was chosen at a k-point that splits degenerate levels, and in PBEsol unless another came close there, so a higher one may be the true one. Only its likeliest places were calculated, so a lower one may have been missed. Only the nearest neighbours are listed, so longer bonds may be left out.", "The remaining notes are on the crystal's structure and ground state.", "The gap of a halide in r²SCAN is typically 25 to 35% too narrow, by our tests."], "caution": "Some of these results are doubtful; see the notes after them.", "structure": {"cell": {"a": 11.526, "b": 5.476, "c": 8.376, "beta": 97.25}, "sites": [["Na", "2a", 0, 0, 0], ["Na", "4i", 0.164, 0, 0.4278], ["Na", "4i", 0.2777, 0, 0.8456], ["Hf", "4i", 0.4268, 0, 0.2558], ["F", "2d", 0, 0.5, 0.5], ["F", "8j", 0.0619, 0.2618, 0.2498], ["F", "8j", 0.1337, 0.2741, 0.9303], ["F", "8j", 0.1814, 0.2624, 0.6429]], "relaxed_in": "r²SCAN", "starting_structure": "a measured one from the Crystallography Open Database"}, "values": {"host_band_gap_eV": 9.02, "stable_charges": [1, 0, -1], "further_charges_may_be_stable": true, "transition_levels": [{"charges": "+1/0", "above_valence_band_eV": 0.91, "below_conduction_band_eV": 8.11}, {"charges": "0/-1", "above_valence_band_eV": 1.76, "below_conduction_band_eV": 7.26}]}, "ground_state": {"method": "r²SCAN", "program": "our DFT code", "energy_above_hull_meV_per_atom": 0, "magnetic_order": "none"}, "notes_on_the_results": {"notes": ["As the Fermi level rises through the gap, the defect's charge goes from +1 to 0, then −1. (+1/0) lies 0.91 eV above the valence-band top and 8.11 eV below the conduction-band bottom. (0/−1) lies 1.76 eV above the valence-band top and 7.26 eV below the conduction-band bottom.", "Counting from the valence-band top, the study from r²SCAN's energies, in the same gap, has (0/−1) at 3.52 eV. That study's energy at a charge of 0 isn't plain r²SCAN's, whose self-interaction tends to spread a carrier. The trapped hole's energy is taken from its orbital, as calculated in the same structure without that carrier.", "At a charge of −1, it has 1 Hf at 2.14 Å, 4 Na at 2.22 to 2.54 Å and 4 F at 2.45 Å. At a charge of 0, with one unpaired electron and 79% of the atoms' spin on one F, it has 8 F at 2.32 to 2.63 Å, 5 Na at 2.40 to 2.80 Å and 1 Hf at 2.74 Å. At a charge of +1, it has 2 F at 1.73 Å.", "At a charge of +1, HSE06 leaves a force of 1.0 eV/Å, net of any in the perfect cell, on an atom, so that state might gain up to some tenths of an eV by relaxing. With self-interaction taken out, the study in r²SCAN traps a hole 3.52 eV from the valence-band top, at a charge of 0. Methods can differ by half an eV or more on such a carrier, even on one structure.", "No starting structure put a second hole into the first one's distortion, so a state with two may lie lower than any here, which would deepen its level or add one.", "In the study in r²SCAN, the last hole at a charge of +1 is bound hardly more deeply, if at all, than one that traps itself in the perfect crystal, which gains 1.98 eV with its self-interaction avoided. So it may belong or pass to the host, and that charge may not be stable. HSE06 often makes so wide a gap too narrow, by a few tenths of an eV or, in the widest, by over 2 eV, so levels may lie further from one edge or both than is given, and one just inside the true gap may be missed."]}, "run_times": {"this_property": ["Our DFT code, r²SCAN single point (20 atoms, 36 k-points): 10 s on 4 vCPUs (Intel Xeon).", "Our DFT code, HSE06 single point with band energies (20 atoms, 30 k-points, bands at 2 k-points): 86 s on 16 vCPUs (Intel Xeon).", "Our DFT code, r²SCAN single point with band energies (20 atoms, 72 k-points, bands at 4 k-points): 13 s on 4 vCPUs (Intel Xeon).", "Our DFT code, r²SCAN DFPT Γ-point phonons, permittivity and Born charges with their ground state (20 atoms, 36 k-points, further k-points of its own for the field's response): 45 s on 16 vCPUs (Intel Xeon).", "pydefect, finite-size charge corrections, 22 runs: 1 to 3 s each on 4 vCPUs (AMD EPYC), summing to 46 s.", "Its runs, timed or not, include those on the perfect crystal, and the semilocal search for the defect's structures."]}}